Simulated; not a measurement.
{"material": "amorphous SiO₂/largely crystalline HfO₂ with an oxide layer of 50% Sc and 50% V", "family": "dipole layers between amorphous silica and largely crystalline hafnia", "design": {"dopant": "Sc", "codopant": "V", "share": 50}, "added_cations_1e14_per_cm2": {"Sc": 3.63, "V": 3.63}, "method": "Learned potentials made this structure. NEP89 quenched the two films, and PET-MAD relaxed them, and then, with every mass set to 25 u, melted the middle of the stack at 5000 K, held it at 3200 K for 4.5 ps, cooled it to 1400 K in 9 ps and then to 100 K, and relaxed it. r²SCAN at 500 eV (PAW, Γ point, dipole correction) then relaxed it for up to 12 steps, towards 0.12 eV/Å. Atoms tagged 0 stayed where the potentials put them, and those tagged 2 moved as one body. The undoped stacks' and crystalline oxides' values were calculated beforehand in the DFT code, with the same PAW files. A threshold shift is the vacuum step of a blank, which is the same stack with a layer of HfO₂, less this stack's.", "check_against_measurements": "This method missed its check: for six elements, differences between mean shifts were 0.32 V off, where 0.25 was allowed and predicting no change gives 0.44. That supports a large change's direction, and not its size. The other quantities are unchecked. Measured with Sc alone, in other stacks: −0.05 V for a whole film of its oxide, with fixed charge taken out (Adachi et al., ECS Transactions 11(4), 157, 2007). No measured shift was compared for V.", "limits": "There is no silicon channel, gate metal or fixed charge, and the layer was put at the interface by hand. The potentials have no explicit long-range electrostatics. PET-MAD's energies favour large dipoles more than r²SCAN's do, so it probably exaggerates differences between layers. The slab's free faces can set its gap. The melt's height is fixed by an assumed volume for each oxide, which the added thickness mostly repeats.", "note": "This is one small glass. Its step scatters from glass to glass by 0.6 to 1.2 V, depending on the layer, so only the mean of many is a prediction. A state's shares are as the DFT code divides it among the atoms, and another division would give other shares.", "zero_of_the_shifts": "The blank only adds HfO₂ to HfO₂, which should shift nothing, yet its vacuum step lies 0.26 ± 0.05 V from that of the stack with no layer, for an unknown cause. So the zero of these shifts is unsure by about that much, and those from the blank were mostly more negative than the measured ones. This layer's mean shift is negative from the blank and positive from the stack with no layer, so the calculation doesn't show which way it moves a threshold.", "threshold_shift_of_all_cells_V": {"mean": -0.174, "standard_error": 0.071, "cells": 126, "mean_from_the_stack_with_no_layer": 0.092}, "r2SCAN": {"vacuum_step_hafnia_less_silica_eV": -1.133, "slab_gap_eV": 2.263, "highest_filled_state_shares": {"O": 0.95, "Si": 0.0, "Hf": 0.04, "Sc": 0.0, "V": 0.0}, "lowest_empty_state_shares": {"O": 0.28, "Si": 0.01, "Hf": 0.02, "Sc": 0.02, "V": 0.67}, "threshold_shift_V": -0.437, "largest_force_left_eV_per_angstrom": 0.103, "dopants": {"Sc": {"effective_coordination_number": 3.87, "oxygen_bond_angstrom": 2.007, "share_of_its_oxygens_on_Si": 0.19, "share_of_its_oxygens_on_Hf": 0.62}, "V": {"effective_coordination_number": 3.7, "oxygen_bond_angstrom": 1.694, "share_of_its_oxygens_on_Si": 0.31, "share_of_its_oxygens_on_Hf": 0.5}}, "Si_O_Si_bridges": 42, "oxygens_on_one_Si": 12, "O_O_bonds": 0}, "structure_from_the_learned_potentials": {"cell_angstrom": [10.5, 10.5, 29.0], "elements": "O Si Si O O Si Si O O Si O O O O O O Si Si O O O O O Si O O O O O Si O O Si Si Si O O O O O Si O Si O O Si O Si O O O O O O Si Si Si O Si O Si O O O O O Si Si Si O O O O O O O Hf O O Hf Hf O Hf O Hf O O Hf O O O Hf O O Hf O Hf O O Hf O O O O Hf O O O Hf Hf O O O Hf O Hf O Hf O O O Hf O Hf O Hf O O O Hf O O Hf O O Hf O Hf O O O Hf O O Sc O O O V O O Sc O O O O Sc O V O O Sc O O V O V O", "tags": "011101101001001000001100111100000101100011010011010001100011010011011000122121121211212112122221111211222212211222212111211221121211122122112122111111111111111111111111", "positions_angstrom": [[3.617, 1.126, 7.181], [5.756, 1.164, 16.735], [6.829, 1.716, 10.9], [7.994, 0.977, 10.025], [2.63, 7.328, 5.354], [6.637, 6.254, 11.523], [1.411, 1.701, 10.541], [6.095, 4.151, 5.591], [9.561, 7.115, 14.071], [1.507, 3.139, 5.977], [9.418, 0.23, 5.808], [0.386, 1.726, 14.422], [2.141, 4.634, 5.738], [0.182, 6.115, 5.8], [6.143, 2.83, 9.923], [10.441, 2.784, 5.644], [6.279, 2.517, 5.781], [1.749, 6.162, 6.13], [7.219, 9.412, 6.66], [8.988, 1.961, 7.731], [1.732, 8.198, 9.733], [7.568, 2.52, 12.129], [2.459, 2.173, 5.08], [8.832, 9.543, 6.76], [6.23, 4.767, 11.97], [4.052, 9.12, 10.191], [4.096, 9.117, 13.282], [1.655, 5.906, 11.019], [9.32, 8.074, 6.364], [2.61, 7.685, 8.45], [4.846, 8.746, 6.121], [6.202, 2.205, 7.38], [6.778, 5.261, 6.582], [8.181, 6.249, 13.963], [9.443, 6.507, 6.736], [0.094, 1.18, 9.805], [5.679, 0.772, 11.476], [1.699, 2.822, 7.572], [9.465, 6.393, 8.367], [7.808, 2.2, 5.33], [0.682, 4.649, 11.494], [5.366, 7.065, 11.023], [3.26, 8.761, 5.897], [9.834, 4.812, 10.582], [5.09, 1.649, 5.065], [9.194, 1.832, 6.106], [2.748, 1.594, 9.637], [1.041, 7.416, 10.93], [9.324, 9.931, 8.259], [7.65, 6.231, 10.266], [3.969, 6.852, 8.763], [2.619, 8.9, 7.375], [6.53, 4.688, 8.081], [6.302, 0.105, 17.855], [7.039, 3.776, 12.997], [3.077, 2.262, 8.208], [6.088, 8.315, 7.027], [6.265, 6.781, 6.537], [9.203, 6.176, 9.933], [9.277, 9.668, 12.724], [3.602, 1.123, 5.55], [6.0, 3.434, 14.165], [8.343, 5.433, 6.237], [1.749, 6.509, 7.738], [7.31, 6.983, 12.809], [9.941, 7.394, 10.736], [5.746, 3.326, 8.458], [9.207, 0.902, 8.971], [4.887, 7.85, 9.715], [5.972, 8.356, 8.66], [3.092, 10.142, 5.047], [4.138, 3.494, 8.308], [7.168, 1.86, 16.203], [0.243, 7.854, 21.929], [0.292, 9.605, 23.884], [9.496, 5.786, 19.67], [1.658, 9.604, 22.409], [3.57, 5.625, 13.481], [7.726, 7.883, 17.681], [6.907, 2.597, 22.428], [0.036, 7.681, 19.854], [5.495, 0.852, 21.939], [7.874, 4.367, 19.813], [3.86, 4.638, 19.212], [9.498, 4.348, 23.52], [8.585, 1.329, 18.606], [8.35, 9.601, 23.949], [0.636, 4.446, 19.801], [0.464, 9.458, 14.779], [8.018, 4.347, 22.141], [5.733, 6.088, 17.642], [6.907, 6.098, 22.427], [3.093, 9.602, 23.944], [8.352, 6.101, 23.949], [1.658, 2.603, 22.407], [4.947, 2.203, 17.714], [2.599, 9.439, 18.691], [6.747, 2.653, 20.274], [7.801, 3.957, 17.825], [6.91, 9.599, 22.423], [9.527, 9.498, 19.699], [3.925, 0.143, 19.427], [5.537, 2.597, 23.9], [5.491, 4.346, 21.941], [1.656, 6.104, 22.409], [2.773, 7.854, 22.125], [0.647, 4.868, 13.087], [8.021, 7.849, 22.136], [9.497, 7.85, 23.519], [3.899, 9.282, 15.189], [3.529, 7.572, 18.439], [5.492, 7.842, 21.941], [8.351, 2.597, 23.953], [9.499, 0.85, 23.518], [5.537, 6.095, 23.9], [0.765, 0.441, 16.337], [0.241, 4.352, 21.928], [5.712, 0.862, 19.802], [9.455, 10.217, 16.82], [6.716, 5.912, 20.263], [0.294, 2.603, 23.885], [3.263, 3.362, 17.837], [9.562, 3.12, 19.867], [4.24, 4.351, 23.522], [5.536, 9.599, 23.89], [2.22, 6.457, 17.154], [1.485, 6.212, 20.33], [2.775, 0.851, 22.123], [6.883, 9.864, 20.196], [4.24, 7.85, 23.522], [0.916, 7.697, 18.037], [2.467, 9.836, 16.686], [10.393, 1.178, 19.866], [2.771, 4.356, 22.125], [0.293, 6.101, 23.886], [8.172, 9.741, 18.267], [0.246, 0.857, 21.927], [4.241, 0.85, 23.52], [2.584, 3.05, 13.982], [1.479, 2.565, 20.209], [8.024, 0.849, 22.133], [1.893, 6.396, 13.864], [3.094, 2.602, 23.936], [3.094, 6.104, 23.941], [0.949, 3.596, 15.538], [1.936, 0.839, 11.86], [9.857, 2.68, 16.529], [1.225, 7.997, 12.485], [8.381, 2.462, 17.281], [1.004, 0.514, 18.393], [1.955, 2.263, 16.611], [4.246, 4.16, 14.509], [1.13, 5.589, 15.55], [4.952, 0.487, 15.57], [1.488, 9.259, 20.315], [1.43, 4.603, 17.939], [4.832, 6.259, 19.495], [2.633, 0.416, 14.371], [6.569, 7.131, 16.664], [8.315, 4.668, 13.572], [3.591, 4.618, 16.369], [4.044, 10.266, 11.719], [5.503, 8.246, 15.978], [7.415, 6.261, 15.391], [10.24, 8.688, 13.498], [2.749, 7.494, 15.439], [1.837, 1.571, 13.561], [1.268, 3.19, 11.141]]}, "structure_after_r2SCAN": {"cell_angstrom": [10.5, 10.5, 29.0], "elements": "O Si Si O O Si Si O O Si O O O O O O Si Si O O O O O Si O O O O O Si O O Si Si Si O O O O O Si O Si O O Si O Si O O O O O O Si Si Si O Si O Si O O O O O Si Si Si O O O O O O O Hf O O Hf Hf O Hf O Hf O O Hf O O O Hf O O Hf O Hf O O Hf O O O O Hf O O O Hf Hf O O O Hf O Hf O Hf O O O Hf O Hf O Hf O O O Hf O O Hf O O Hf O Hf O O O Hf O O Sc O O O V O O Sc O O O O Sc O V O O Sc O O V O V O", "tags": "011101101001001000001100111100000101100011010011010001100011010011011000122121121211212112122221111211222212211222212111211221121211122122112122111111111111111111111111", "positions_angstrom": [[3.617, 1.126, 7.181], [5.926, 1.057, 16.706], [6.832, 1.69, 10.879], [7.969, 0.933, 9.992], [2.63, 7.328, 5.354], [6.647, 6.222, 11.524], [1.412, 1.672, 10.562], [6.095, 4.151, 5.591], [9.601, 7.101, 14.028], [1.507, 3.139, 5.977], [9.418, 0.23, 5.808], [0.511, 1.625, 14.534], [2.141, 4.634, 5.738], [0.182, 6.115, 5.8], [6.13, 2.808, 9.918], [10.441, 2.784, 5.644], [6.279, 2.517, 5.781], [1.749, 6.162, 6.13], [7.219, 9.412, 6.66], [8.988, 1.961, 7.731], [1.745, 8.217, 9.723], [7.628, 2.494, 12.064], [2.459, 2.173, 5.08], [8.832, 9.543, 6.76], [6.249, 4.734, 11.983], [4.077, 9.103, 10.227], [4.116, 8.959, 13.28], [1.696, 5.848, 10.818], [9.32, 8.074, 6.364], [2.61, 7.685, 8.45], [4.846, 8.746, 6.121], [6.202, 2.205, 7.38], [6.778, 5.261, 6.582], [8.244, 6.21, 13.91], [9.443, 6.507, 6.736], [0.085, 1.172, 9.821], [5.689, 0.761, 11.505], [1.699, 2.822, 7.572], [9.465, 6.393, 8.367], [7.808, 2.2, 5.33], [0.743, 4.652, 11.454], [5.378, 7.021, 11.004], [3.26, 8.761, 5.897], [9.863, 4.778, 10.572], [5.09, 1.649, 5.065], [9.194, 1.832, 6.106], [2.736, 1.599, 9.635], [1.093, 7.357, 10.889], [9.324, 9.931, 8.259], [7.677, 6.201, 10.284], [3.969, 6.852, 8.763], [2.619, 8.9, 7.375], [6.53, 4.688, 8.081], [6.491, -0.012, 17.806], [7.13, 3.74, 12.953], [3.077, 2.262, 8.208], [6.088, 8.315, 7.027], [6.265, 6.781, 6.537], [9.227, 6.144, 9.935], [9.498, 9.722, 12.733], [3.602, 1.123, 5.55], [6.149, 3.367, 14.158], [8.343, 5.433, 6.237], [1.749, 6.509, 7.738], [7.306, 6.96, 12.817], [9.985, 7.35, 10.744], [5.746, 3.326, 8.458], [9.206, 0.897, 8.97], [4.896, 7.835, 9.717], [5.972, 8.356, 8.66], [3.092, 10.142, 5.047], [4.138, 3.494, 8.308], [7.316, 1.79, 16.178], [0.376, 7.708, 21.901], [0.425, 9.46, 23.856], [9.652, 5.655, 19.648], [1.79, 9.458, 22.381], [3.67, 5.579, 13.47], [7.941, 7.757, 17.626], [7.039, 2.451, 22.4], [0.18, 7.547, 19.824], [5.628, 0.706, 21.911], [8.032, 4.242, 19.83], [3.922, 4.643, 19.094], [9.631, 4.202, 23.492], [8.787, 1.218, 18.512], [8.483, 9.455, 23.921], [0.787, 4.306, 19.765], [0.729, 9.26, 14.742], [8.151, 4.201, 22.113], [5.843, 6.041, 17.632], [7.039, 5.952, 22.399], [3.226, 9.456, 23.916], [8.485, 5.955, 23.921], [1.79, 2.457, 22.379], [5.099, 2.062, 17.706], [2.765, 9.323, 18.692], [6.921, 2.5, 20.26], [7.782, 3.856, 17.876], [7.042, 9.453, 22.395], [9.681, 9.374, 19.624], [4.09, 0.018, 19.421], [5.669, 2.451, 23.872], [5.624, 4.201, 21.913], [1.789, 5.958, 22.381], [2.905, 7.708, 22.097], [0.784, 4.985, 13.023], [8.154, 7.703, 22.108], [9.629, 7.704, 23.491], [4.089, 9.169, 15.193], [3.718, 7.491, 18.48], [5.625, 7.697, 21.913], [8.484, 2.451, 23.925], [9.631, 0.705, 23.49], [5.67, 5.95, 23.872], [0.992, 0.275, 16.298], [0.374, 4.206, 21.9], [5.893, 0.715, 19.778], [9.659, 10.091, 16.725], [6.86, 5.785, 20.244], [0.426, 2.457, 23.857], [3.424, 3.206, 17.829], [9.718, 2.988, 19.802], [4.372, 4.205, 23.494], [5.669, 9.454, 23.862], [2.449, 6.317, 17.215], [1.63, 6.07, 20.297], [2.908, 0.706, 22.095], [7.041, 9.72, 20.164], [4.373, 7.704, 23.494], [1.124, 7.571, 18.035], [2.696, 9.716, 16.673], [10.554, 1.026, 19.82], [2.904, 4.21, 22.097], [0.425, 5.955, 23.858], [8.373, 9.641, 18.161], [0.379, 0.711, 21.899], [4.374, 0.704, 23.492], [2.67, 2.996, 13.948], [1.636, 2.427, 20.168], [8.156, 0.704, 22.105], [2.05, 6.413, 13.924], [3.227, 2.456, 23.908], [3.227, 5.958, 23.913], [1.133, 3.568, 15.695], [1.943, 0.785, 11.864], [9.889, 2.876, 16.494], [1.327, 7.904, 12.442], [8.49, 2.441, 17.27], [1.167, 0.351, 18.358], [2.075, 2.113, 16.667], [4.371, 4.078, 14.427], [1.296, 5.561, 15.57], [5.126, 0.393, 15.529], [1.631, 9.136, 20.3], [1.549, 4.434, 17.869], [4.984, 6.196, 19.525], [2.783, 0.374, 14.34], [6.738, 7.028, 16.65], [8.416, 4.654, 13.451], [3.695, 4.392, 16.302], [4.076, 10.208, 11.78], [5.739, 8.2, 15.959], [7.512, 6.13, 15.357], [10.371, 8.625, 13.458], [3.025, 7.36, 15.537], [1.909, 1.518, 13.585], [1.267, 3.145, 11.2]]}, "run_times": ["melt and quench of 2 cells with the learned potential PET-MAD, 64 runs (168 atoms): 1,994 to 5,073 s each on 4 vCPUs (AMD EPYC, Intel Xeon).", "r²SCAN relaxation, 128 runs (168 atoms): 128 to 999 s each on 16 vCPUs (AMD EPYC, Intel Xeon).", "HSE06 single point, 4 runs (168 atoms): 721 to 1,553 s each on 16 vCPUs (AMD EPYC, Intel Xeon)."]}